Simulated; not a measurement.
{"material": "amorphous SiO₂/largely crystalline HfO₂ with an oxide layer of 50% Ag and 50% Ba", "family": "dipole layers between amorphous silica and largely crystalline hafnia", "design": {"dopant": "Ag", "codopant": "Ba", "share": 50}, "added_cations_1e14_per_cm2": {"Ag": 3.63, "Ba": 3.63}, "method": "Learned potentials made this structure. NEP89 quenched the two films, and PET-MAD relaxed them, and then, with every mass set to 25 u, melted the middle of the stack at 5000 K, held it at 3200 K for 4.5 ps, cooled it to 1400 K in 9 ps and then to 100 K, and relaxed it. r²SCAN at 500 eV (PAW, Γ point, dipole correction) then relaxed it for up to 12 steps, towards 0.12 eV/Å. Atoms tagged 0 stayed where the potentials put them, and those tagged 2 moved as one body. The undoped stacks' and crystalline oxides' values were calculated beforehand in the DFT code, with the same PAW files. A threshold shift is the vacuum step of a blank, which is the same stack with a layer of HfO₂, less this stack's.", "check_against_measurements": "This method missed its check: for six elements, differences between mean shifts were 0.32 V off, where 0.25 was allowed and predicting no change gives 0.44. That supports a large change's direction, and not its size. The other quantities are unchecked. No measured shift was compared for Ag. No measured shift was compared for Ba.", "limits": "There is no silicon channel, gate metal or fixed charge, and the layer was put at the interface by hand. The potentials have no explicit long-range electrostatics. PET-MAD's energies favour large dipoles more than r²SCAN's do, so it probably exaggerates differences between layers. The slab's free faces can set its gap. The melt's height is fixed by an assumed volume for each oxide, which the added thickness mostly repeats.", "note": "This is one small glass. Its step scatters from glass to glass by 0.6 to 1.2 V, depending on the layer, so only the mean of many is a prediction. A state's shares are as the DFT code divides it among the atoms, and another division would give other shares.", "zero_of_the_shifts": "The blank only adds HfO₂ to HfO₂, which should shift nothing, yet its vacuum step lies 0.26 ± 0.05 V from that of the stack with no layer, for an unknown cause. So the zero of these shifts is unsure by about that much, and those from the blank were mostly more negative than the measured ones.", "threshold_shift_of_all_cells_V": {"mean": -1.157, "standard_error": 0.089, "cells": 121, "mean_from_the_stack_with_no_layer": -0.899}, "r2SCAN": {"vacuum_step_hafnia_less_silica_eV": -0.664, "slab_gap_eV": 2.656, "highest_filled_state_shares": {"O": 0.42, "Si": 0.0, "Hf": 0.03, "Ag": 0.54, "Ba": 0.01}, "lowest_empty_state_shares": {"O": 0.43, "Si": 0.04, "Hf": 0.02, "Ag": 0.46, "Ba": 0.05}, "threshold_shift_V": -0.22, "largest_force_left_eV_per_angstrom": 0.115, "dopants": {"Ag": {"effective_coordination_number": 2.69, "oxygen_bond_angstrom": 2.216, "share_of_its_oxygens_on_Si": 0.4, "share_of_its_oxygens_on_Hf": 0.6}, "Ba": {"effective_coordination_number": 5.16, "oxygen_bond_angstrom": 2.71, "share_of_its_oxygens_on_Si": 0.43, "share_of_its_oxygens_on_Hf": 0.67}}, "Si_O_Si_bridges": 42, "oxygens_on_one_Si": 12, "O_O_bonds": 0}, "structure_from_the_learned_potentials": {"cell_angstrom": [10.5, 10.5, 29.0], "elements": "O Si O O O O Si O O O Si O O Si O O Si Si Si O O Si O O O Si Si O Si O O O Si O O Si Si O O Si O Si O Si O O O O Si Si O O Si O O Si O O Si O O O O O O O Si O O O Si O O O Hf O O O O O Hf O O Hf O O Hf O O O Hf O O O Hf O O O Hf O Hf O O O O O O O O O O O Hf O O Hf Hf Hf O O Hf O O Hf Hf Hf Hf Hf Hf Hf O O O Hf Hf Hf O O O O O O Hf O Ag Ba O O Ba Ba Ba Ag Ag O O Ag O O", "tags": "01001000101100110111010010110011010010011000100000010010000101110110111111221222111211221221211221211122211212222211212222212122211111112111121211111111111111", "positions_angstrom": [[7.891, 5.193, 6.298], [9.29, 1.67, 10.343], [6.822, 0.282, 8.028], [1.609, 0.13, 7.979], [1.184, 4.338, 9.739], [0.536, 1.276, 5.857], [8.693, 3.921, 6.963], [8.406, 7.182, 8.0], [10.449, 8.681, 12.508], [0.491, 7.145, 7.892], [10.024, 4.425, 9.746], [7.777, 1.707, 9.841], [2.058, 3.404, 5.349], [9.74, 7.282, 8.938], [9.838, 6.037, 10.034], [6.869, 8.712, 9.871], [4.563, 2.6, 8.237], [9.409, 9.234, 11.444], [1.917, 1.294, 16.404], [6.088, 4.102, 11.147], [5.439, 8.671, 7.732], [4.612, 6.444, 16.561], [3.94, 5.146, 5.21], [1.858, 6.798, 5.619], [3.785, 2.969, 9.613], [4.308, 0.776, 5.908], [5.598, 5.473, 10.622], [9.696, 8.591, 9.938], [6.03, 9.64, 8.882], [7.02, 7.79, 5.826], [2.343, 8.978, 13.98], [2.695, 9.774, 11.365], [7.302, 1.797, 8.294], [6.267, 6.686, 11.557], [4.41, 7.724, 5.464], [0.564, 7.515, 6.296], [6.596, 8.245, 11.398], [9.622, 7.086, 5.668], [4.414, 2.258, 5.16], [2.404, 3.382, 10.425], [9.503, 0.414, 11.381], [1.221, 1.483, 8.781], [6.127, 2.892, 8.335], [3.434, 6.524, 5.946], [0.793, 1.253, 15.232], [3.928, 3.719, 7.283], [5.436, 10.142, 5.551], [4.317, 1.161, 7.5], [8.194, 6.815, 6.419], [3.628, 3.622, 5.694], [8.135, 2.38, 7.01], [2.634, 2.788, 16.307], [0.884, 2.815, 6.278], [3.536, 6.479, 7.556], [10.113, 1.352, 8.985], [1.424, 10.497, 6.357], [8.848, 4.271, 8.523], [2.868, 0.084, 5.62], [5.616, 8.594, 6.115], [9.655, 3.208, 10.818], [0.703, 9.109, 6.038], [7.936, 8.798, 12.116], [2.548, 3.622, 11.972], [3.802, 8.049, 9.734], [10.112, 3.799, 6.189], [4.881, 10.394, 9.754], [4.2, 6.62, 9.022], [1.507, 2.741, 7.794], [5.764, 6.109, 9.071], [5.197, 9.003, 11.894], [4.021, 9.372, 10.676], [3.882, 5.682, 10.399], [0.944, 6.244, 18.042], [6.272, 8.076, 19.327], [10.131, 0.582, 22.311], [8.384, 9.966, 22.024], [1.814, 9.048, 19.066], [6.632, 9.644, 23.836], [8.382, 7.243, 21.832], [8.379, 1.993, 21.824], [10.156, 4.606, 18.653], [9.73, 8.353, 19.258], [10.318, 0.659, 20.142], [4.88, 8.497, 23.413], [1.198, 1.177, 17.895], [4.408, 7.702, 15.585], [1.38, 8.498, 23.416], [1.38, 4.72, 22.026], [4.966, 1.796, 17.828], [4.88, 9.967, 22.021], [8.38, 3.244, 23.41], [8.671, 3.284, 17.982], [8.381, 4.718, 22.024], [1.665, 3.85, 18.687], [8.068, 7.298, 19.704], [3.132, 1.951, 23.78], [3.135, 7.203, 23.789], [1.749, 6.528, 15.491], [6.631, 5.832, 22.315], [3.233, 1.321, 20.091], [10.482, 9.934, 18.302], [8.795, 0.495, 18.046], [4.878, 4.719, 22.025], [6.627, 7.204, 23.784], [6.63, 1.952, 23.778], [3.036, 6.262, 20.245], [6.966, 3.24, 19.719], [4.877, 7.244, 21.829], [3.628, 6.855, 17.833], [4.878, 1.993, 21.824], [10.127, 1.95, 23.783], [1.38, 9.968, 22.024], [3.13, 0.582, 22.309], [1.377, 7.246, 21.834], [4.812, 1.888, 14.456], [8.453, 1.812, 19.56], [8.382, 8.496, 23.415], [1.999, 4.939, 16.807], [3.129, 9.644, 23.836], [1.377, 1.995, 21.826], [4.879, 3.244, 23.41], [10.132, 9.643, 23.84], [10.128, 7.201, 23.792], [1.293, 7.279, 19.703], [10.13, 5.834, 22.318], [1.363, 2.14, 19.731], [1.379, 3.246, 23.412], [6.632, 0.581, 22.308], [3.129, 5.834, 22.317], [2.445, 8.475, 15.756], [8.505, 5.94, 18.166], [6.536, 3.714, 16.345], [2.934, 0.015, 16.343], [6.975, 4.492, 18.093], [4.904, 6.386, 19.478], [5.135, 2.42, 19.742], [6.63, 4.392, 23.838], [6.745, 5.768, 20.199], [6.534, 0.848, 20.14], [10.124, 5.985, 20.241], [4.045, 4.961, 16.047], [10.13, 4.391, 23.84], [4.771, 2.892, 16.148], [3.128, 4.392, 23.84], [10.45, 9.778, 14.417], [4.424, 9.83, 18.604], [0.124, 4.432, 16.488], [10.072, 3.145, 20.034], [2.031, 7.186, 12.219], [2.072, 1.235, 12.901], [9.685, 6.775, 15.892], [5.159, 0.084, 13.424], [5.381, 3.024, 12.756], [4.892, 4.377, 18.92], [6.01, 6.247, 17.351], [9.5, 2.203, 16.198], [0.454, 8.973, 16.54], [1.747, 1.814, 10.26]]}, "structure_after_r2SCAN": {"cell_angstrom": [10.5, 10.5, 29.0], "elements": "O Si O O O O Si O O O Si O O Si O O Si Si Si O O Si O O O Si Si O Si O O O Si O O Si Si O O Si O Si O Si O O O O Si Si O O Si O O Si O O Si O O O O O O O Si O O O Si O O O Hf O O O O O Hf O O Hf O O Hf O O O Hf O O O Hf O O O Hf O Hf O O O O O O O O O O O Hf O O Hf Hf Hf O O Hf O O Hf Hf Hf Hf Hf Hf Hf O O O Hf Hf Hf O O O O O O Hf O Ag Ba O O Ba Ba Ba Ag Ag O O Ag O O", "tags": "01001000101100110111010010110011010010011000100000010010000101110110111111221222111211221221211221211122211212222211212222212122211111112111121211111111111111", "positions_angstrom": [[7.891, 5.193, 6.298], [9.292, 1.662, 10.35], [6.822, 0.282, 8.028], [1.609, 0.13, 7.979], [1.179, 4.317, 9.751], [0.536, 1.276, 5.857], [8.693, 3.921, 6.963], [8.406, 7.182, 8.0], [10.494, 8.604, 12.44], [0.491, 7.145, 7.892], [10.02, 4.419, 9.748], [7.782, 1.702, 9.838], [2.058, 3.404, 5.349], [9.74, 7.282, 8.938], [9.838, 6.032, 10.029], [6.885, 8.692, 9.834], [4.563, 2.6, 8.237], [9.445, 9.215, 11.422], [2.042, 1.095, 16.34], [6.15, 4.042, 11.059], [5.439, 8.671, 7.732], [4.747, 6.258, 16.476], [3.94, 5.146, 5.21], [1.858, 6.798, 5.619], [3.779, 2.961, 9.609], [4.308, 0.776, 5.908], [5.665, 5.429, 10.561], [9.696, 8.604, 9.9], [6.03, 9.64, 8.882], [7.02, 7.79, 5.826], [2.461, 8.815, 13.932], [2.712, 9.702, 11.358], [7.302, 1.797, 8.294], [6.389, 6.614, 11.487], [4.41, 7.724, 5.464], [0.564, 7.515, 6.296], [6.645, 8.19, 11.35], [9.622, 7.086, 5.668], [4.414, 2.258, 5.16], [2.4, 3.353, 10.435], [9.508, 0.394, 11.367], [1.221, 1.483, 8.781], [6.127, 2.892, 8.335], [3.434, 6.524, 5.946], [0.921, 1.059, 15.166], [3.928, 3.719, 7.283], [5.436, 10.142, 5.551], [4.317, 1.161, 7.5], [8.194, 6.815, 6.419], [3.628, 3.622, 5.694], [8.135, 2.38, 7.01], [2.756, 2.587, 16.222], [0.884, 2.815, 6.278], [3.536, 6.479, 7.556], [10.114, 1.372, 8.983], [1.424, 10.497, 6.357], [8.848, 4.271, 8.523], [2.868, 0.084, 5.62], [5.616, 8.594, 6.115], [9.64, 3.208, 10.825], [0.703, 9.109, 6.038], [7.963, 8.781, 12.069], [2.56, 3.622, 11.974], [3.828, 8.011, 9.697], [10.112, 3.799, 6.189], [4.891, 10.362, 9.785], [4.241, 6.589, 9.004], [1.507, 2.741, 7.794], [5.799, 6.065, 9.006], [5.217, 8.874, 11.86], [4.037, 9.3, 10.677], [3.959, 5.657, 10.389], [1.083, 6.024, 17.949], [6.42, 7.841, 19.249], [10.265, 0.343, 22.213], [8.518, 9.727, 21.926], [1.959, 8.821, 18.965], [6.766, 9.405, 23.737], [8.516, 7.003, 21.734], [8.513, 1.754, 21.726], [10.294, 4.376, 18.558], [9.874, 8.12, 19.178], [10.457, 0.425, 20.048], [5.014, 8.257, 23.315], [1.316, 0.964, 17.814], [4.556, 7.529, 15.509], [1.514, 8.259, 23.318], [1.514, 4.48, 21.928], [5.096, 1.589, 17.726], [5.014, 9.728, 21.923], [8.514, 3.004, 23.312], [8.803, 3.064, 17.888], [8.515, 4.478, 21.926], [1.795, 3.624, 18.583], [8.214, 7.057, 19.621], [3.266, 1.712, 23.682], [3.269, 6.963, 23.691], [1.872, 6.354, 15.388], [6.765, 5.592, 22.217], [3.367, 1.1, 19.99], [10.616, 9.712, 18.238], [8.922, 0.254, 17.962], [5.012, 4.48, 21.927], [6.761, 6.964, 23.685], [6.764, 1.712, 23.68], [3.17, 6.036, 20.145], [7.099, 3.008, 19.616], [5.011, 7.004, 21.731], [3.761, 6.664, 17.745], [5.012, 1.754, 21.726], [10.261, 1.711, 23.685], [1.514, 9.729, 21.925], [3.264, 0.343, 22.211], [1.511, 7.006, 21.736], [4.908, 1.768, 14.349], [8.58, 1.583, 19.46], [8.516, 8.256, 23.317], [2.119, 4.739, 16.703], [3.263, 9.405, 23.738], [1.511, 1.756, 21.728], [5.013, 3.004, 23.312], [10.266, 9.403, 23.741], [10.262, 6.961, 23.694], [1.424, 7.059, 19.612], [10.264, 5.594, 22.22], [1.496, 1.922, 19.64], [1.513, 3.007, 23.314], [6.766, 0.341, 22.21], [3.263, 5.595, 22.219], [2.574, 8.289, 15.698], [8.642, 5.717, 18.07], [6.657, 3.506, 16.253], [3.073, -0.168, 16.262], [7.112, 4.279, 18.007], [5.038, 6.161, 19.386], [5.262, 2.206, 19.652], [6.764, 4.153, 23.74], [6.885, 5.528, 20.096], [6.657, 0.619, 20.033], [10.254, 5.751, 20.142], [4.172, 4.781, 15.949], [10.264, 4.152, 23.742], [4.891, 2.712, 16.08], [3.262, 4.153, 23.742], [10.524, 9.617, 14.371], [4.61, 9.622, 18.507], [0.252, 4.238, 16.38], [10.204, 2.913, 19.934], [2.096, 7.023, 12.238], [2.241, 1.157, 12.926], [9.795, 6.589, 15.831], [5.238, -0.102, 13.451], [5.475, 2.919, 12.652], [5.024, 4.153, 18.822], [6.135, 6.034, 17.27], [9.583, 2.0, 16.058], [0.589, 8.775, 16.462], [1.755, 1.792, 10.261]]}, "run_times": ["melt and quench of 2 cells with the learned potential PET-MAD, 64 runs (158 atoms): 1,926 to 5,491 s each on 4 vCPUs (AMD EPYC, Intel Xeon).", "r²SCAN relaxation, 122 runs (158 atoms): 113 to 1,238 s each on 16 vCPUs (AMD EPYC, Intel Xeon).", "HSE06 single point, 3 runs (158 atoms): 436 to 869 s each on 16 vCPUs (AMD EPYC, Intel Xeon)."]}